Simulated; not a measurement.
{"formula": "Cs2NpSe3", "space_group": "C2/m", "property": "altermagnetism and spin splitting", "method": {"name": "r²SCAN+rVV10", "program": "dft", "known_error": "Its classing of a given order agreed with a second analysis for all 137 antiferromagnets in our tests, so it is as sure as the calculated order and structure."}, "notes": ["These values belong to the calculated collinear order, which may well not be the real one, and another order would have others.", "In the calculated order, spins are opposed in half of the Np–Np pairs at 4.46 Å and in all at 4.51 Å. The real crystal's pattern can be another.", "The values leave out spin–orbit coupling.", "The remaining notes are on the crystal's structure and ground state.", "A partly filled 5f shell has several states in r²SCAN, and a calculation can end in one that is up to 0.1 eV per atom above the lowest, with another gap and another ranking of the magnetic orders.", "The moments on neptunium are the spins alone, without the orbital moment, which opposes the spin and is usually as large or larger. The real moments on neptunium, and their order, may be quite different, or they may vanish.", "r²SCAN puts the filled 5f levels of neptunium too high and the empty ones too low, so the real gap may be much wider than r²SCAN's.", "With spin–orbit coupling a gap in r²SCAN+rVV10 is usually too narrow, so it needn't be nearer the real one than the gap without.", "r²SCAN+rVV10 can choose the wrong magnetic order, or give one to a crystal that really has none."], "caution": "The crystal's structure or ground state is in some doubt; see the notes after the results.", "structure": {"cell": {"a": 7.776, "b": 13.391, "c": 8.697, "beta": 107.53}, "sites": [["Cs", "2a", 0, 0, 0], ["Cs", "2d", 0, 0.5, 0.5], ["Cs", "4g", 0, 0.3538, 0], ["Np", "4h", 0, 0.1682, 0.5], ["Se", "4i", 0.1719, 0, 0.6871], ["Se", "8j", 0.2347, 0.1975, 0.3037]], "relaxed_in": "r²SCAN+rVV10", "starting_structure": "a guess, made by putting other elements into another crystal's structure, and relaxing or resizing it with learned potentials"}, "values": {"is_altermagnet": false, "largest_spin_moment_within_a_sphere_μB": 3.09}, "ground_state": {"method": "r²SCAN+rVV10", "program": "dft", "energy_above_hull_meV_per_atom": 0, "magnetic_order": "antiferromagnetic"}, "notes_on_the_results": {"notes": ["It isn't an altermagnet, since a translation takes one spin's atoms to the other's, which makes the two spins' bands the same at every k-point. None of the orders that were searched is one.", "The remaining notes are on the crystal's structure and ground state.", "The ground state's band edges weren't searched for again with spin–orbit coupling, so its gap with that may be too wide."]}}